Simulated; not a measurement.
{"formula": "Ba4PbSe5", "space_group": "I4", "property": "refractive index and optical absorption", "method": {"name": "r²SCAN with spin–orbit coupling, by independent particles, with the shift that would give HSE06's gap without the coupling, and without excitons, local fields or phonons", "program": "dft", "known_error": "In our tests it missed 15 measured gaps of compounds of Tl, Pb or Bi by 0.4 eV on average, mostly too low, and eight refractive indices were 4% too high."}, "notes": ["Each transition is smeared by 0.1 eV, which limits how well an onset is placed.", "The remaining notes are on the crystal's structure and ground state.", "The gap in r²SCAN+rVV10 is typically 20 to 30% too narrow, by our tests.", "With spin–orbit coupling a gap in r²SCAN+rVV10 is usually too narrow, so it needn't be nearer the real one than the gap without."], "values": {"refractive_index_at_long_wavelengths": 2.41, "electronic_permittivity": 5.8, "refractive_index_at_589_nm": 2.64, "refractive_index_at_589_nm_by_polarisation": {"across c": 2.61, "along c": 2.69}, "birefringence_at_long_wavelengths": 0.018, "birefringence_at_589_nm": 0.086, "abbe_number": 6.0, "onset_of_direct_absorption_at_1_per_μm_eV": 2.83, "onset_above_band_gap_eV": 0.14, "onset_of_direct_absorption_at_10_per_μm_eV": 2.83, "direct_absorption_at_589_nm_per_μm": 0, "efficiency_of_an_ideal_solar_cell_0.5_μm_thick_by_direct_absorption_percent": 6.3}, "structure": {"cell": {"a": 10.306, "c": 6.564}, "sites": [["Ba", "8c", 0.0999, 0.2988, 0], ["Pb", "2a", 0, 0, 0.4761], ["Se", "2a", 0, 0, 0.0365], ["Se", "8c", 0.0973, 0.2936, 0.4992]], "relaxed_in": "r²SCAN+rVV10", "starting_structure": "a calculated one from the Alexandria database"}, "ground_state": {"method": "r²SCAN+rVV10", "program": "dft", "energy_above_hull_meV_per_atom": 10, "magnetic_order": "none"}, "notes_on_the_results": {"notes": ["Every transition is moved up by 0.40 eV, which without the coupling would make the least direct gap 3.11 eV, as in HSE06. The coupling narrows r²SCAN's least direct gap by 0.27 eV, to 2.43 eV, which the shift makes 2.83 eV. It narrows r²SCAN's band gap by 0.23 eV, and the same change turns the 2.93 eV in HSE06 into 2.70 eV.", "All polarisations reach 1 per μm together, at 2.83 eV.", "Up to 10 eV, the mean ε₂, smoothed by 0.1 eV, has peaks of 7.3 at 3.9 eV, 8.1 at 4.8 eV and 6.2 at 6.7 eV.", "Sunlight (AM1.5G) offers 4.0 mA/cm² above the band gap of 2.70 eV, of which a film 500 nm thick on a mirror, with no reflection at its front, absorbs 2.8 by direct transitions. With only the radiative loss of a perfect absorber with that gap, a film's efficiency would be 6.3%.", "Without the coupling, by the same functional and shift, absorption would reach 1 per μm at 3.11 eV, which is 0.18 eV above its band gap of 2.93 eV; the spread between polarisations would be 0.10 eV; the index at 589 nm would be 2.56; the Abbe number would be 9.2; a film's efficiency would be 3.1%."]}, "run_times": {"this_property": ["r²SCAN single point, 2 runs (10 atoms): 9 s (32 k-points) and 17 s (108 k-points) on 4 vCPUs (Intel Xeon).", "r²SCAN single point with band energies, 3 runs (10 atoms, 32 k-points): from 13 s (bands at 10 k-points) to 32 s (bands at 45 k-points) on 4 vCPUs (Intel Xeon), summing to 64 s.", "HSE06 single point with band energies (10 atoms, 45 k-points, bands at 7 k-points): 33 s on 16 vCPUs (AMD EPYC).", "r²SCAN+SOC single point with band energies (10 atoms, 32 k-points, with a search for the band edges over many further k-points): 14 s on 16 vCPUs (AMD EPYC).", "r²SCAN+SOC single point with independent-particle optics (10 atoms, 81 k-points, 2,187-point k-mesh for the optics, 294 bands): 11 min on 16 vCPUs (AMD EPYC).", "r²SCAN single point with independent-particle optics (10 atoms, 81 k-points, 2,187-point k-mesh for the optics, 147 bands): 77 s on 16 vCPUs (AMD EPYC).", "r²SCAN single point with independent-particle optics (10 atoms, 45 k-points, 147 bands, k·p interpolation between the k-points): 59 s on 4 vCPUs (AMD EPYC).", "Together these used 3.7 vCPU-hours."]}}